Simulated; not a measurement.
{"material": "Ta(110) on W₂C(111) (ζ-Fe₂N structure)", "family": "metal films on ceramics with which they would react", "design": {"metal": "Ta(110)", "substrate": "W2C(111)"}, "interface": "Ta(110) on W₂C(111) (ζ-Fe₂N structure)", "metal_structure": "bcc", "model": "A clean film on a clean face, at 0 K. It is strained to a common cell with at least six of its atoms to a layer, and never to a smaller one or a multiple of that, even where the two lattices match, so it usually meets the face at many different sites. The work of adhesion is the work to part them, or twice the metal's surface energy if that is less. The contact angle follows from it by the Young–Dupré equation.", "method": "r²SCAN+rVV10 with PAW at 450 eV, in the DFT code. The learned potential PET-MAD searched for the face's reconstruction and the film's placing, and DFT relaxed the lowest that it found, with the ceramic's lower half held and the film's outer layers rigid. There is no dipole correction. Each material's crystal and surface energy, and an insulator's band edges, were calculated once beforehand, and aren't among this design's timed runs.", "check_against_measurements": {"summary": "This method failed its check. On 45 pairs that would react, changes in the work of adhesion were 1.3 J/m² from those of liquid drops, mostly read at second hand, where 0.45 was allowed and predicting none gives 0.94. Under half of the large changes had the right sign. The drops' works were divided by 0.78, for temperature. A real drop lies on the products of its reaction, while this film lies on the unreacted crystal. The angle was not scored, and the height and any barrier are unchecked.", "properties": {}}, "work_of_adhesion_J_per_m2": 4.5, "work_to_part_J_per_m2": 4.5, "work_to_part_before_sides_relax_J_per_m2": 5.56, "work_to_part_by_PET_MAD_J_per_m2": 4.11, "given_back_as_sides_relax_J_per_m2": {"film": 0.61, "ceramic": 0.44}, "contact_angle_degrees": 55, "metal_surface_energy_J_per_m2": 2.86, "ceramic_surface_energy_mean_of_both_faces_J_per_m2": 3.06, "first_layer_above_highest_ceramic_atom_angstrom": 1.72, "first_layer_to_nearest_ceramic_atom": {"Ta–W": {"least_angstrom": 2.49, "mean_angstrom": 2.75, "film_atoms": 13, "film_atoms_near_the_least": 9, "near_means_within_angstrom": 0.35}, "Ta–C": {"least_angstrom": 2.16, "mean_angstrom": 3.05, "film_atoms": 13, "film_atoms_near_the_least": 4, "near_means_within_angstrom": 0.35}}, "in_the_top_angstrom_of_a_cell_of_the_bare_face": "3 W and 3 C", "area_angstrom2": 98.1, "film_principal_strains": [0.0243, -0.0403], "angle_as_laid_between_film_shortest_in_plane_bond_and_face_shortest_repeat_degrees": 22.1, "k_mesh": [4, 2, 1], "crystals": ["W₂C is indexed in Pbcn, with a = 4.710 Å, b = 6.064 Å, c = 5.195 Å, as DFT relaxed it. It started from the Materials Project's entry mp-2034, which PET-MAD relaxed first."], "structure_relaxed_by_PET_MAD": {"cell_angstrom": [[7.013, 0.0, 0.0], [0.685, 13.993, 0.0], [0.0, 0.0, 28.018]], "elements": ["W", "W", "W", "W", "C", "C", "C", "C", "W", "W", "W", "W", "C", "C", "C", "C", "W", "W", "W", "W", "W", "W", "W", "W", "W", "W", "W", "W", "C", "C", "C", "C", "W", "W", "W", "W", "C", "C", "C", "C", "W", "W", "W", "W", "W", "W", "W", "W", "W", "W", "W", "W", "C", "C", "C", "C", "W", "W", "W", "W", "C", "C", "C", "C", "W", "W", "W", "W", "W", "W", "W", "W", "Ta", "Ta", "Ta", "Ta", "Ta", "Ta", "Ta", "Ta", "Ta", "Ta", "Ta", "Ta", "Ta", "Ta", "Ta", "Ta", "Ta", "Ta", "Ta", "Ta", "Ta", "Ta", "Ta", "Ta", "Ta", "Ta", "Ta", "Ta", "Ta", "Ta", "Ta", "Ta", "Ta", "Ta", "Ta", "Ta", "Ta", "Ta", "Ta", "Ta", "Ta", "Ta", "Ta", "Ta", "Ta", "Ta", "Ta", "Ta", "Ta", "Ta", "Ta", "Ta"], "positions_angstrom": [[0.336, 6.706, 5.623], [4.184, 13.702, 5.623], [2.642, 4.711, 5.773], [6.491, 11.707, 5.773], [2.204, 1.266, 5.622], [6.052, 8.263, 5.622], [0.563, 4.571, 5.5], [4.412, 11.567, 5.5], [5.583, 4.457, 6.158], [2.419, 11.454, 6.158], [0.819, 2.601, 6.373], [4.668, 9.598, 6.373], [4.114, 6.001, 6.308], [0.95, 12.998, 6.308], [5.733, 2.38, 6.342], [2.569, 9.376, 6.342], [3.662, 2.369, 6.717], [0.498, 9.366, 6.717], [5.795, 0.372, 6.924], [2.631, 7.369, 6.924], [1.677, 0.063, 7.44], [5.526, 7.06, 7.44], [0.806, 5.139, 7.73], [4.655, 12.136, 7.73], [3.631, 4.931, 8.267], [7.48, 11.927, 8.267], [5.86, 3.022, 8.517], [2.696, 10.019, 8.517], [3.779, 2.855, 8.732], [0.615, 9.852, 8.732], [2.195, 6.405, 8.719], [6.044, 13.402, 8.719], [1.697, 2.727, 8.983], [5.546, 9.723, 8.983], [3.946, 0.824, 9.302], [0.782, 7.821, 9.302], [0.277, 4.201, 9.532], [4.126, 11.198, 9.532], [1.859, 0.703, 9.532], [5.708, 7.7, 9.532], [6.782, 0.556, 9.766], [3.626, 7.551, 9.701], [5.776, 5.635, 10.001], [2.643, 12.623, 10.033], [1.682, 5.369, 10.547], [5.63, 12.355, 10.554], [3.906, 3.499, 10.726], [0.836, 10.517, 10.732], [6.732, 3.151, 11.223], [3.718, 10.114, 11.22], [2.039, 1.241, 11.598], [5.985, 8.283, 11.504], [6.917, 1.05, 11.758], [3.814, 8.05, 11.682], [6.856, 3.894, 13.248], [4.029, 10.654, 13.246], [4.79, 0.948, 12.166], [1.717, 7.936, 11.999], [3.928, 6.016, 12.168], [0.967, 13.008, 12.32], [3.35, 2.415, 12.62], [7.376, 9.342, 12.652], [1.771, 6.032, 12.737], [5.814, 12.944, 12.65], [6.64, 5.9, 12.83], [3.689, 12.688, 12.816], [1.945, 3.981, 12.937], [6.052, 10.886, 12.889], [4.789, 3.655, 13.329], [1.981, 10.392, 13.369], [7.09, 1.878, 13.632], [4.371, 8.577, 13.6], [11.38, 10.935, 15.37], [8.717, 12.034, 15.411], [6.111, 13.158, 14.863], [10.554, 14.109, 15.197], [8.054, 14.964, 15.939], [5.502, 16.066, 15.536], [9.954, 17.122, 15.486], [7.349, 18.251, 15.436], [11.648, 19.371, 15.27], [9.036, 20.398, 15.112], [6.371, 21.398, 15.557], [10.423, 22.687, 15.6], [7.006, 9.73, 15.31], [5.049, 9.208, 17.788], [9.37, 10.33, 17.824], [6.687, 11.373, 17.713], [11.115, 12.453, 17.756], [8.534, 13.4, 17.947], [5.858, 14.54, 17.818], [10.286, 15.632, 17.818], [7.615, 16.773, 17.926], [11.995, 17.815, 17.804], [9.377, 18.882, 17.755], [6.74, 19.926, 17.804], [11.082, 20.994, 17.752], [8.402, 22.117, 17.736], [11.622, 10.805, 20.188], [8.978, 11.881, 20.188], [6.333, 12.958, 20.188], [10.702, 14.034, 20.188], [8.057, 15.11, 20.188], [5.413, 16.187, 20.188], [9.781, 17.263, 20.188], [7.136, 18.34, 20.188], [11.504, 19.416, 20.188], [8.86, 20.492, 20.188], [6.216, 21.569, 20.188], [10.584, 22.645, 20.188], [7.254, 9.728, 20.188], [5.07, 9.19, 22.518], [9.438, 10.267, 22.518], [6.794, 11.343, 22.518], [11.162, 12.419, 22.518], [8.518, 13.496, 22.518], [5.873, 14.572, 22.518], [10.241, 15.649, 22.518], [7.597, 16.725, 22.518], [11.965, 17.802, 22.518], [9.32, 18.878, 22.518], [6.676, 19.954, 22.518], [11.044, 21.031, 22.518], [8.4, 22.107, 22.518]]}, "structure_relaxed_by_DFT": {"cell_angstrom": [[7.013, 0.0, 0.0], [0.685, 13.993, 0.0], [0.0, 0.0, 28.018]], "elements": ["W", "W", "W", "W", "C", "C", "C", "C", "W", "W", "W", "W", "C", "C", "C", "C", "W", "W", "W", "W", "W", "W", "W", "W", "W", "W", "W", "W", "C", "C", "C", "C", "W", "W", "W", "W", "C", "C", "C", "C", "W", "W", "W", "W", "W", "W", "W", "W", "W", "W", "W", "W", "C", "C", "C", "C", "W", "W", "W", "W", "C", "C", "C", "C", "W", "W", "W", "W", "W", "W", "W", "W", "Ta", "Ta", "Ta", "Ta", "Ta", "Ta", "Ta", "Ta", "Ta", "Ta", "Ta", "Ta", "Ta", "Ta", "Ta", "Ta", "Ta", "Ta", "Ta", "Ta", "Ta", "Ta", "Ta", "Ta", "Ta", "Ta", "Ta", "Ta", "Ta", "Ta", "Ta", "Ta", "Ta", "Ta", "Ta", "Ta", "Ta", "Ta", "Ta", "Ta", "Ta", "Ta", "Ta", "Ta", "Ta", "Ta", "Ta", "Ta", "Ta", "Ta", "Ta", "Ta"], "positions_angstrom": [[0.336, 6.706, 5.623], [4.184, 13.702, 5.623], [2.642, 4.711, 5.773], [6.491, 11.707, 5.773], [2.204, 1.266, 5.622], [6.052, 8.263, 5.622], [0.563, 4.571, 5.5], [4.412, 11.567, 5.5], [5.583, 4.457, 6.158], [2.419, 11.454, 6.158], [0.819, 2.601, 6.373], [4.668, 9.598, 6.373], [4.114, 6.001, 6.308], [0.95, 12.998, 6.308], [5.733, 2.38, 6.342], [2.569, 9.376, 6.342], [3.662, 2.369, 6.717], [0.498, 9.366, 6.717], [5.795, 0.372, 6.924], [2.631, 7.369, 6.924], [1.677, 0.063, 7.44], [5.526, 7.06, 7.44], [0.806, 5.139, 7.73], [4.655, 12.136, 7.73], [3.631, 4.931, 8.267], [7.48, 11.927, 8.267], [5.86, 3.022, 8.517], [2.696, 10.019, 8.517], [3.779, 2.855, 8.732], [0.615, 9.852, 8.732], [2.195, 6.405, 8.719], [6.044, 13.402, 8.719], [1.697, 2.727, 8.983], [5.546, 9.723, 8.983], [3.946, 0.824, 9.302], [0.782, 7.821, 9.302], [0.277, 4.201, 9.532], [4.126, 11.198, 9.532], [1.859, 0.703, 9.532], [5.708, 7.7, 9.532], [6.777, 0.576, 9.75], [3.626, 7.56, 9.691], [5.806, 5.632, 10.045], [2.67, 12.632, 10.063], [1.708, 5.356, 10.53], [5.624, 12.349, 10.534], [3.914, 3.532, 10.72], [0.837, 10.55, 10.725], [6.736, 3.166, 11.233], [3.686, 10.13, 11.216], [2.022, 1.257, 11.592], [5.935, 8.286, 11.516], [6.918, 1.071, 11.739], [3.791, 8.076, 11.682], [6.844, 3.889, 13.249], [3.958, 10.687, 13.24], [4.796, 0.992, 12.131], [1.695, 7.988, 11.947], [3.888, 6.048, 12.242], [0.897, 13.034, 12.359], [3.333, 2.424, 12.641], [7.341, 9.383, 12.602], [1.75, 6.07, 12.683], [5.767, 12.971, 12.619], [6.641, 5.862, 12.687], [3.654, 12.718, 12.757], [1.933, 3.995, 12.923], [5.976, 10.894, 12.864], [4.768, 3.682, 13.335], [1.911, 10.436, 13.391], [7.097, 1.87, 13.644], [4.294, 8.619, 13.626], [11.294, 10.996, 15.349], [8.631, 12.059, 15.399], [6.023, 13.186, 14.823], [10.467, 14.149, 15.139], [8.022, 14.969, 15.96], [5.464, 16.058, 15.497], [9.946, 17.15, 15.475], [7.34, 18.291, 15.408], [11.621, 19.366, 15.308], [9.031, 20.392, 15.038], [6.334, 21.353, 15.494], [10.345, 22.703, 15.587], [6.912, 9.719, 15.254], [5.01, 9.222, 17.737], [9.339, 10.352, 17.802], [6.634, 11.374, 17.668], [11.074, 12.481, 17.718], [8.507, 13.404, 17.897], [5.824, 14.557, 17.771], [10.257, 15.651, 17.786], [7.6, 16.821, 17.898], [11.978, 17.838, 17.77], [9.364, 18.912, 17.725], [6.72, 19.957, 17.776], [11.06, 21.031, 17.706], [8.36, 22.148, 17.682], [11.599, 10.832, 20.116], [8.954, 11.908, 20.116], [6.31, 12.985, 20.116], [10.678, 14.061, 20.116], [8.033, 15.138, 20.116], [5.389, 16.214, 20.116], [9.757, 17.29, 20.116], [7.112, 18.367, 20.116], [11.481, 19.443, 20.116], [8.836, 20.52, 20.116], [6.192, 21.596, 20.116], [10.56, 22.672, 20.116], [7.23, 9.755, 20.116], [5.046, 9.217, 22.446], [9.414, 10.294, 22.446], [6.77, 11.37, 22.446], [11.138, 12.446, 22.446], [8.494, 13.523, 22.446], [5.849, 14.599, 22.446], [10.217, 15.676, 22.446], [7.573, 16.752, 22.446], [11.941, 17.829, 22.446], [9.296, 18.905, 22.446], [6.652, 19.981, 22.446], [11.02, 21.058, 22.446], [8.376, 22.134, 22.446]]}, "notes_on_the_results": {"warnings": ["By PET-MAD's energies of known phases, these two would react, by 0.34 eV an atom. This is their contact before any new phase has grown."]}, "run_times": ["search of a film's placings with PET-MAD (124 atoms): 73 s on 16 vCPUs (AMD EPYC).", "r²SCAN+rVV10 relaxation of a slab, 5 runs (52 to 124 atoms): 39 to 451 s each on 16 vCPUs (AMD EPYC, Intel Xeon)."]}